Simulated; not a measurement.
{"formula": "KTi5Se8", "space_group": "C2/m", "property": "Bader charges", "method": {"name": "r²SCAN, with Bader's analysis of the density", "program": "our DFT code", "known_error": "In our tests on over 100 crystals, our DFT code's and VASP's mean charges of an element differed by 0.01 e in the median, and by about 0.3 e at most, in perchlorates, where our DFT code's match a calculation with all the electrons."}, "notes": ["Sites are numbered by element in the order of the structure's list, and are given only where an element's atoms differ by 0.05 e or more.", "A Bader charge is not an oxidation state: in a salt it's usually smaller, and in an alloy it also counts how the atoms share the space.", "Our own script averages the atoms' charges, and gives any maximum of the density on a bond between two like atoms of a non-metal or metalloid to those atoms.", "Electrons between the atoms, as in an electride, count as an atom's unless the density has a maximum there.", "The remaining notes are on the crystal's structure and ground state.", "Without a U, r²SCAN can turn an insulating sulfide or selenide with moments into a metal, as r²SCAN did GaV₄S₈ in our tests, though most such metals had no gap in HSE06 either.", "r²SCAN can give a metal moments that are too large, or that the real one lacks, and can choose the wrong order."], "caution": "The crystal's structure or ground state is in some doubt; see the notes after the results.", "values": {"mean_charges_e": {"K": 0.84, "Ti": 1.59, "Se": -1.1}, "charges_of_unlike_sites_e": {"Se1": -1.1, "Se2": -1.16, "Se3": -1.07, "Se4": -1.07}, "mean_basin_volumes_Å3": {"K": 21.9, "Ti": 10.3, "Se": 29.2}}, "structure": {"cell": {"a": 18.976, "b": 3.656, "c": 9.149, "beta": 104.54}, "sites": [["K", "2a", 0, 0, 0], ["Ti", "2d", 0, 0.5, 0.5], ["Ti", "4i", 0.1545, 0, 0.491], ["Ti", "4i", 0.2088, 0, 0.8522], ["Se", "4i", 0.0737, 0, 0.6704], ["Se", "4i", 0.26, 0, 0.339], ["Se", "4i", 0.3388, 0, 0.0036], ["Se", "4i", 0.4135, 0, 0.6815]], "relaxed_in": "r²SCAN", "starting_structure": "a calculated one from the Materials Project"}, "ground_state": {"method": "r²SCAN", "program": "our DFT code", "energy_above_hull_meV_per_atom": 0, "magnetic_order": "antiferromagnetic", "kind_of_order_is_decided_in_this_method": false}, "notes_on_the_results": {"notes": ["The remaining notes are on the crystal's structure and ground state.", "The magnetic order is undecided, since the lowest states are too close to rank with confidence."]}, "run_times": {"this_property": ["Our DFT code, r²SCAN single point with Bader charges (28 atoms, 216 k-points, spin-polarised): 3.1 min on 16 vCPUs (AMD EPYC)."]}}